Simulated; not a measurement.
{"property": "migration barrier of a dopant or an impurity", "host": "TiC", "host_structure": "rock-salt", "guest": "N", "defect": "interstitial N", "definition": "The highest point of the lowest path that was found on which the guest can travel without end in at least one direction, counted from the defect's lowest form (a form is a relaxed local minimum). As for diffusion in equilibrium, the path needn't pass through that form, though a guest that starts there has to get out of it first. The guest may take a host atom's site while that atom stays beside it (within 3.3 Å for the lowest form, unless the path has a lower one, and about 4.7 Å on the way). It leaves out the energy to form the defect, and any trapping at others.", "method": "Plane-wave PAW DFT in our DFT code, on the host's r²SCAN lattice, with the supercell fixed and all atoms free. Forms were relaxed from many starts and joined by climbing-image elastic bands, in r²SCAN at 420 eV, in 128 sites with 2×2×2 k-points. In all it took 63 relaxations and 66 bands in r²SCAN. r²SCAN's barrier is from single points on the deciding structures, at 520 eV with 4×4×4 k-points. It has no spin polarisation. There is no zero-point, thermal, spin–orbit or added dispersion term.", "known_errors": "r²SCAN missed 13 measured barriers of H, C, N and O in elemental metals by 0.18 eV on average (at worst 0.60 too high). No compound was checked. The search can miss a lower form or path. A second one, with other random starts and twice the effort, moved 3 of 97 barriers by over 0.1 eV. VASP, on the same structures, came within 0.02 eV of 18 r²SCAN barriers of closed-shell defects in hosts with a gap, on average, and 0.11 at worst.", "migration_barrier_eV": {"r2SCAN": 2.9}, "r2SCAN_barrier_is_for_travel": "in all three dimensions", "directions": {"about": "These are r²SCAN's as relaxed, and those by extent count from form A. Directions and planes are in the conventional cell, and stand for their equivalents, which together may span more dimensions than one path does. All but the lowest had a lighter search, and so are upper bounds.", "r2SCAN_barriers_by_extent_of_travel_eV": {"in all three dimensions": 2.94}, "if_it_never_rests_on_a_host_site": {"r2SCAN_barrier_eV": 0.87, "from_a_form_whose_r2SCAN_energy_is_eV": 2.07, "which_is": "N 0.6 Å from a site of C, with a displaced C atom 1.2 Å from it. Nearest to the guest are 1 C at 1.19 Å and 1 Ti at 1.88 Å."}}, "path": {"about": "Structures and energies here are r²SCAN's as relaxed, before the final single points, and energies count from form A. A letter stands for all of a form's copies by symmetry, and a hop may be taken either way. Up to five of the lowest forms are listed, with those on the path. Other atoms than those named may lie well off their sites.", "forms": {"A": {"r2SCAN_energy_eV": 0.0, "is": "N on a site of C, with a displaced C atom 2.5 Å from it. Nearest to the guest are 6 Ti at 2.08 to 2.28 Å and 1 C at 2.47 Å."}, "B": {"r2SCAN_energy_eV": 0.12, "is": "N on a site of C, with a displaced C atom 3.1 Å from it. Nearest to the guest are 6 Ti at 2.08 to 2.19 Å."}, "C": {"r2SCAN_energy_eV": 0.31, "is": "N on a site of C, with a displaced C atom 2.5 Å from it. Nearest to the guest are 6 Ti at 2.11 to 2.34 Å and 1 C at 2.49 Å."}, "D": {"r2SCAN_energy_eV": 1.21, "is": "N on a site of C, with a displaced C atom 3.1 Å from it. Nearest to the guest are 6 Ti at 2.16 to 2.18 Å."}, "E": {"r2SCAN_energy_eV": 2.07, "is": "N 0.6 Å from a site of C, with a displaced C atom 1.2 Å from it. Nearest to the guest are 1 C at 1.19 Å and 1 Ti at 1.88 Å."}, "F": {"r2SCAN_energy_eV": 2.6, "is": "N between the sites. Nearest to the guest are 2 C at 1.45 to 1.46 Å and 2 Ti at 1.94 Å."}}, "hops": [{"hop": 1, "between": ["C", "A"], "largest_moves": "C by 0.6 Å", "r2SCAN_energies_along_it_eV": [0.31, 0.32, 0.27, 0.11, 0.0]}, {"hop": 2, "between": ["E", "C"], "largest_moves": "C by 1.9 Å and N by 0.5 Å", "r2SCAN_energies_along_it_eV": [2.07, 2.33, 2.87, 2.08, 1.52, 1.23, 0.88, 0.31]}, {"hop": 3, "between": ["F", "E"], "largest_moves": "N by 1.3 Å", "r2SCAN_energies_along_it_eV": [2.6, 2.94, 2.84, 2.72, 2.42, 2.07], "is_the_highest": true}], "a_sequence_of_hops_that_repeats": [1, 2, 3, 3, 2, 1], "at_the_highest_saddle": "Nearest to the guest are 1 C at 1.36 Å, 1 C at 1.93 Å and 3 Ti at 1.94 to 2.06 Å."}, "r2SCAN_as_relaxed_by_sites_in_the_supercell_eV": {"128": 2.94}, "structures": {"about": "The cells are the host's r²SCAN ones. The atoms are those within 4.5 Å of the guest, in Å from it, as r²SCAN relaxed them. The saddle needn't lie beside the lowest form.", "space_group": "Fm-3m (225)", "conventional_cell_ang": [[4.328, 0.0, 0.0], [0.0, 4.328, 0.0], [0.0, 0.0, 4.328]], "supercell_ang": [[0.0, 8.655, 8.655], [8.655, 0.0, 8.655], [8.655, 8.655, 0.0]], "lowest_form": ["N 0.00 0.00 0.00", "Ti 0.07 2.08 0.07", "Ti 0.07 -0.08 -2.08", "Ti -2.08 -0.08 0.07", "Ti 2.27 0.00 0.00", "Ti 0.00 0.00 2.27", "Ti 0.00 -2.28 0.00", "C 1.42 -1.43 1.42", "C 0.09 2.08 -2.08", "C -2.08 2.08 0.09", "C -2.08 -0.09 -2.08", "C 0.09 2.07 2.26", "C 2.26 2.07 0.09", "C 2.26 -0.09 -2.07", "C -2.07 -0.09 2.26", "C 0.09 -2.26 -2.08", "C -2.08 -2.26 0.09", "C 2.17 -0.30 2.17", "C 0.29 -2.17 2.17", "C 2.17 -2.17 0.29", "Ti -2.09 2.08 -2.09", "Ti 2.26 2.07 -2.08", "Ti -2.08 2.07 2.26", "Ti -2.08 -2.27 -2.08", "Ti 2.24 -2.25 -2.09", "Ti -2.09 -2.25 2.24", "Ti 2.25 2.09 2.25", "C 0.09 4.23 0.09", "C 0.09 -0.09 -4.23", "C -4.23 -0.09 0.09", "Ti 2.53 -2.53 2.53", "C 0.10 -0.10 4.41", "C 4.41 -0.10 0.10", "C 0.10 -4.41 0.10"], "highest_saddle": ["N 0.00 0.00 0.00", "C 0.84 0.84 -0.68", "C -1.26 -1.26 -0.76", "Ti -1.44 1.05 -0.78", "Ti 1.06 -1.44 -0.78", "Ti 0.95 0.95 1.57", "Ti -1.19 -1.19 1.45", "C -1.35 1.02 1.57", "C 1.02 -1.35 1.57", "Ti 0.91 0.91 -2.91", "C -1.27 0.93 -2.87", "C 0.93 -1.27 -2.87", "Ti 0.90 3.12 -0.69", "Ti 3.12 0.90 -0.69", "Ti -1.25 -1.25 -2.88", "C -1.28 3.11 -0.71", "C 3.11 -1.28 -0.71", "C 3.07 0.91 1.48", "C 0.91 3.07 1.48", "Ti -1.27 3.09 1.49", "Ti 3.09 -1.27 1.49", "C -3.47 0.94 -0.71", "C 0.94 -3.47 -0.71", "Ti -3.43 -1.23 -0.69", "Ti -1.23 -3.43 -0.69", "Ti -3.43 0.93 1.49", "Ti 0.93 -3.43 1.49", "C 0.92 0.92 3.66", "C -3.40 -1.24 1.47", "C -1.24 -3.40 1.47", "Ti -1.25 0.92 3.65", "Ti 0.92 -1.25 3.65", "C -1.25 -1.25 3.63", "C 0.91 3.07 -2.85", "C 3.07 0.91 -2.85", "C 3.06 3.06 -0.69", "Ti -1.26 3.11 -2.88", "Ti 3.11 -1.26 -2.88"]}, "warnings_in_any_run_including_those_set_aside": {"cutoff_below_recommended": "The cutoff of 420 eV is below the recommended 500 eV.", "neb_end_point": "The first end point is at least 0.527 eV higher than another geometry on the same side of the energy maximum, so the barrier from this end point is underestimated.", "changed_orbitals": "An atom's p, d or f electrons moved to other orbitals or atoms between two SCF runs."}, "run_times": ["a stretch of the search, which is many r²SCAN relaxations and elastic bands, in our DFT code, 10 runs (129 atoms): 3,187 to 7,163 s each on 16 vCPUs (AMD EPYC).", "r²SCAN single point, at the higher cutoff and on the finer mesh, in our DFT code, 3 runs (129 atoms): 329 to 357 s each on 16 vCPUs (AMD EPYC)."]}